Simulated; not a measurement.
{"formula": "CrAmO3", "space_group": "Pnma", "property": "electric field gradients and quadrupole couplings", "method": {"name": "r²SCAN+U (U = 1 eV on Cr)", "program": "dft", "known_error": "In our tests on 74 crystals, none a known magnet or with a U, 83 quadrupole couplings lay typically 10% from the measured ones, but small ones can be far off, and in four salts with nearly degenerate d orbitals Fe's Mössbauer splittings were mostly 1.6 to 3 times too large."}, "notes": ["The gradients are for atoms at rest. Vzz is the tensor's principal value of largest size. A coupling is the size of eQVzz/h, for the isotope's tabulated quadrupole moment Q (Stone, IAEA, INDC(NDS)-0833, 2021). A site's number counts its element's sites in the structure's order.", "Spin–orbit coupling is left out, which can move the gradients at and beside Am. In our tests it moved some heavy elements' by next to nothing, and Bi's in Bi₂Se₃ by over half.", "The remaining notes are on the crystal's structure and ground state.", "Nearly all the compounds of Am from which the hull is built are copies of like elements' compounds, so a missing competing phase is likelier than usual.", "A partly filled 5f shell has several states in r²SCAN, and a calculation can end in one that is up to 0.1 eV per atom above the lowest, with another gap and another ranking of the magnetic orders. In our tests against measurement, r²SCAN bound trivalent americium too weakly, by about 0.8 eV for each Am atom, and tetravalent by 0.4. So it can make americium divalent where it really isn't.", "The ground state's moments on americium are the spins alone, without the orbital moments that spin–orbit coupling brings. In trivalent americium, the usual kind, the orbital moment cancels the spin, so americium may really have no moment.", "r²SCAN puts the filled 5f levels of americium too high and the empty ones too low, so the real gap may be much wider than r²SCAN's, as it was by 1.5 to 2 eV in our tests of three dioxides.", "r²SCAN+U can choose the wrong magnetic order, or give one to a crystal that really has none."], "caution": "Some of these results are doubtful; see the notes after them.", "structure": {"cell": {"a": 5.451, "b": 7.746, "c": 5.413}, "sites": [["Cr", "4a", 0, 0, 0], ["Am", "4c", 0.035, 0.25, 0.4986], ["O", "4c", 0.4841, 0.25, 0.5674], ["O", "8d", 0.1948, 0.5321, 0.6945]], "relaxed_in": "r²SCAN+U (U = 1 eV on Cr)", "starting_structure": "a guess, made by putting other elements into another crystal's structure, with its cell estimated from like compounds, by learned potentials and a fit to DFT's volumes"}, "values": {"sites": {"Cr": {"Vzz_1e21_V_per_m2": -0.41, "asymmetry": 0.84, "isotope": "53Cr", "quadrupole_coupling_size_MHz": 1.48, "highest_NQR_line_MHz": 0.823}, "Am": {"Vzz_1e21_V_per_m2": null}, "O1": {"Vzz_1e21_V_per_m2": 4.02, "asymmetry": 0.1, "Vzz_axis": "along b (towards a neighbouring Cr)", "isotope": "17O", "quadrupole_coupling_size_MHz": 2.49, "highest_NQR_line_MHz": 0.745}, "O2": {"Vzz_1e21_V_per_m2": 4.0, "asymmetry": 0.49, "isotope": "17O", "quadrupole_coupling_size_MHz": 2.48, "highest_NQR_line_MHz": 0.712}}}, "ground_state": {"method": "r²SCAN+U", "program": "dft", "energy_above_hull_meV_per_atom": 0, "magnetic_order": "ferrimagnetic"}, "notes_on_the_results": {"notes": ["In 10²¹ V/m², Vzz comes out as +30.8 (asymmetry 0.75) at Am. That isn't given as a value, since the f shell may be partly filled, and this calculation can't be relied on for which of its orbitals are filled.", "By Löwdin's projections, O1's p orbital along the axis of Vzz holds 1.60 electrons, and the two across it 1.68 each on average; O2's p orbital along the axis of Vzz holds 1.60 electrons, and the two across it 1.68 each on average. These counts move charge from anions to cations, so they compare only between sites with like neighbours, and to about 0.03 electron. In our tests an imbalance of under 0.2 electron followed the gradient poorly.", "The gradients are those of the magnetic state, whose order, uneven filling of the orbitals or slight distortion can give a site a gradient or an asymmetry that the structure's symmetry forbids. Where it makes a site's atoms differ, the largest is given. Vzz runs from −0.41 to −0.36 at Cr. An NQR line leaves out the hyperfine field of that order, which would split it.", "Where the asymmetry is near 1, Vzz's sign and axis say little.", "The remaining notes are on the crystal's structure and ground state.", "The electrons with a U may settle in several states, and this is the lowest that a search found in this cell."]}, "run_times": {"this_property": ["r²SCAN+U single point with electric field gradients (20 atoms, 200 k-points, spin-polarised): 69 s on 16 vCPUs (Intel Xeon).", "r²SCAN+U single point (20 atoms, 200 k-points, spin-polarised): 2.0 min on 16 vCPUs (Intel Xeon).", "Together these used 51 vCPU-minutes."]}}